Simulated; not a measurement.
{"material": "amorphous Mg₀.₆Al₀.₄O₁.₂ on 3C-SiC", "family": "amorphous insulators on silicon, germanium and other cubic channels", "design": {"channel": "3C-SiC", "host": "Mg", "guest": "Al", "share": 0.4, "nitrogen": 0}, "what": "one cell of amorphous Mg₀.₆Al₀.₄O₁.₂", "formula": "Al24Mg36O72", "method": "Quenched from the melt with the learned potential PET-MAD, which also gave the vibrations, and relaxed with its cell in r²SCAN (our DFT code). The gap with vibrations is from one snapshot, so its difference from the gap at rest is noisy. A gap is at Γ. It passes over one filled level for every 20 anions, and up to as many empty ones that are spread over fewer than ten atoms. The optical permittivity is from r²SCAN in VASP.", "check_against_measurements": {"summary": "This method failed its check, against internal photoemission from one group on 12 channels and photoemission from seven groups on silicon. Between channels, a change in the insulator's conduction edge over the channel's valence edge was 0.68 eV off (root mean square), where 0.5 was allowed and predicting no change gives 0.70. A change of insulator was 0.69 eV off for electrons, against 0.64, and 0.87 for holes, against 0.92. Without silica, both were about twice as far off as predicting no change. Against internal photoemission, the conduction edges of insulators other than silica lay 0.5 eV too low on silicon, on average, and 0.5 eV too high on germanium. Barriers for holes were 0.7 eV too high on average, and Al₂O₃'s and HfO₂'s on silicon 0.9 to 2.3 eV too high. Nine of the alloy channels weren't compared, SiGe among them. The channel's gap, which the barrier for electrons subtracts, is unchecked, as are the density, the permittivity and the bonds.", "properties": {}}, "caveats": ["By our own rule, a cell is partly crystallised if its cations' strongest Bragg peak is over half a perfect crystal's. Glassy ones have 0.15 to 0.4 of it, and some lie between.", "The hybrid's gaps of these glasses can miss those of real films by about 2 eV either way. Silica's is 9.9 eV against a measured 8.9 (Afanas'ev and Stesmans, 2000)."], "quench_ps": 14.4, "partly_crystallised": false, "density_g_cm3": 2.884, "optical_permittivity_zz": 2.763, "gap_ev": {"r2scan": 3.668, "hse06": 4.655, "dielectric_dependent_pbe0": 6.46, "dielectric_dependent_pbe0_with_vibrations": 6.039}, "cations": {"Al": {"anions_around": 4.125, "median_bond_angstrom": 1.763}, "Mg": {"anions_around": 4.5, "median_bond_angstrom": 2.038}}, "largest_force_left_ev_angstrom": 0.034, "structure_from_learned_potential": {"lattice_angstrom": [[11.581, 0.0, 0.0], [0.0, 11.581, 0.0], [0.0, 0.0, 11.581]], "sites_fractional": [["O", 0.3162, 0.6963, 0.9304], ["O", 0.5829, 0.7394, 0.8279], ["O", 0.8486, 0.4544, 0.0153], ["Al", 0.2572, 0.378, 0.5252], ["Al", 0.5199, 0.7706, 0.6962], ["Mg", 0.8071, 0.29, 0.9893], ["O", 0.0186, 0.0198, 0.1763], ["O", 0.5767, 0.8225, 0.3163], ["Al", 0.7019, 0.9026, 0.3544], ["O", 0.6739, 0.4301, 0.5826], ["Al", 0.0626, 0.885, 0.6926], ["Mg", 0.6628, 0.1707, 0.3319], ["O", 0.6929, 0.1688, 0.0039], ["Al", 0.1828, 0.3561, 0.9119], ["Mg", 0.9468, 0.764, 0.4619], ["O", 0.293, 0.9244, 0.0031], ["Mg", 0.2036, 0.3011, 0.2205], ["Mg", 0.0816, 0.5301, 0.7282], ["O", 0.2116, 0.0416, 0.3887], ["Al", 0.7231, 0.8025, 0.5937], ["Mg", 0.9098, 0.0861, 0.619], ["Mg", 0.4753, 0.7573, 0.9576], ["O", 0.7558, 0.1343, 0.6622], ["Mg", 0.4052, 0.623, 0.4997], ["O", 0.541, 0.4944, 0.7723], ["O", 0.793, 0.7289, 0.0096], ["Al", 0.3182, 0.1203, 0.4746], ["O", 0.3816, 0.956, 0.2238], ["O", 0.3771, 0.8013, 0.7214], ["O", 0.1275, 0.4347, 0.5833], ["O", 0.7892, 0.8323, 0.7295], ["O", 0.3585, 0.7821, 0.4623], ["O", 0.1959, 0.6055, 0.3371], ["O", 0.5873, 0.8692, 0.5965], ["O", 0.7886, 0.8309, 0.4598], ["Mg", 0.5983, 0.0598, 0.6243], ["O", 0.7717, 0.4503, 0.3329], ["Mg", 0.4436, 0.4544, 0.0757], ["Mg", 0.0127, 0.4504, 0.059], ["Mg", 0.5419, 0.907, 0.1619], ["Mg", 0.4831, 0.8954, 0.4471], ["O", 0.7606, 0.6433, 0.6274], ["Al", 0.8632, 0.566, 0.2938], ["Mg", 0.1082, 0.141, 0.7702], ["O", 0.2969, 0.4604, 0.9218], ["O", 0.057, 0.419, 0.8574], ["O", 0.1594, 0.8334, 0.8003], ["O", 0.8117, 0.1764, 0.2586], ["O", 0.0408, 0.2401, 0.2433], ["Al", 0.6294, 0.5532, 0.6643], ["O", 0.6374, 0.0265, 0.4152], ["Mg", 0.2256, 0.7686, 0.3686], ["Mg", 0.7636, 0.3036, 0.6695], ["O", 0.0799, 0.8385, 0.4017], ["Mg", 0.3233, 0.9428, 0.658], ["Mg", 0.5228, 0.6735, 0.2425], ["O", 0.3036, 0.5578, 0.1383], ["O", 0.1892, 0.8083, 0.1913], ["Mg", 0.5844, 0.346, 0.8318], ["O", 0.352, 0.0347, 0.7992], ["O", 0.5537, 0.1898, 0.1966], ["Al", 0.1659, 0.9173, 0.9279], ["O", 0.9892, 0.7675, 0.63], ["O", 0.9325, 0.1714, 0.0201], ["Al", 0.0039, 0.3433, 0.5887], ["O", 0.954, 0.3616, 0.4483], ["O", 0.1321, 0.3209, 0.0542], ["O", 0.7549, 0.9146, 0.2051], ["Mg", 0.7011, 0.8539, 0.8885], ["Al", 0.0625, 0.168, 0.1055], ["O", 0.1237, 0.0638, 0.9263], ["O", 0.2225, 0.1384, 0.1396], ["Al", 0.3224, 0.8497, 0.1303], ["Mg", 0.9556, 0.1054, 0.3124], ["O", 0.4432, 0.7608, 0.1256], ["Mg", 0.726, 0.0976, 0.8416], ["O", 0.0147, 0.2133, 0.6554], ["Mg", 0.729, 0.5674, 0.0716], ["O", 0.5327, 0.6506, 0.6025], ["Mg", 0.8253, 0.4859, 0.5104], ["O", 0.523, 0.2487, 0.6941], ["Al", 0.0546, 0.8769, 0.1523], ["Al", 0.2685, 0.7269, 0.7901], ["Al", 0.4813, 0.0094, 0.89], ["O", 0.2859, 0.2328, 0.5683], ["O", 0.5794, 0.5355, 0.1496], ["O", 0.9418, 0.6223, 0.8161], ["O", 0.9883, 0.5005, 0.2287], ["Mg", 0.8866, 0.451, 0.8364], ["O", 0.4158, 0.0309, 0.5449], ["O", 0.4485, 0.1257, 0.9824], ["O", 0.9689, 0.0429, 0.466], ["Al", 0.3136, 0.5072, 0.2859], ["Mg", 0.2831, 0.1165, 0.9666], ["O", 0.374, 0.3681, 0.2093], ["Al", 0.4586, 0.2682, 0.2818], ["Mg", 0.8971, 0.3273, 0.2933], ["O", 0.0967, 0.6027, 0.0295], ["O", 0.9292, 0.6027, 0.4266], ["Mg", 0.5213, 0.3529, 0.5591], ["Mg", 0.7991, 0.0708, 0.101], ["O", 0.2292, 0.3942, 0.3731], ["Mg", 0.3717, 0.4989, 0.7529], ["O", 0.533, 0.3461, 0.9895], ["O", 0.5546, 0.3133, 0.3898], ["O", 0.2402, 0.2416, 0.8321], ["O", 0.5922, 0.0127, 0.7896], ["O", 0.3607, 0.1722, 0.338], ["O", 0.765, 0.6571, 0.2252], ["O", 0.4489, 0.5568, 0.3477], ["O", 0.0421, 0.8615, 0.9967], ["Al", 0.555, 0.2095, 0.0459], ["Al", 0.2868, 0.0661, 0.2544], ["Al", 0.8751, 0.7081, 0.7148], ["O", 0.2336, 0.5992, 0.7277], ["Mg", 0.0735, 0.4911, 0.4006], ["O", 0.9874, 0.0008, 0.752], ["O", 0.8007, 0.9793, 0.9466], ["Mg", 0.9656, 0.7034, 0.9683], ["O", 0.7565, 0.3294, 0.832], ["O", 0.3777, 0.4558, 0.5753], ["O", 0.9004, 0.4297, 0.6616], ["O", 0.5474, 0.9095, 0.9892], ["O", 0.9622, 0.762, 0.1848], ["Al", 0.8134, 0.7808, 0.1521], ["Al", 0.1001, 0.9716, 0.4641], ["O", 0.1623, 0.9589, 0.6032], ["Mg", 0.3682, 0.1916, 0.7268], ["Al", 0.2462, 0.5823, 0.0019], ["Mg", 0.0996, 0.6429, 0.1981], ["Mg", 0.9567, 0.0159, 0.9242], ["Mg", 0.6047, 0.4619, 0.308]]}, "structure_after_r2scan": {"lattice_angstrom": [[11.526, 0.144, -0.045], [0.144, 11.93, -0.044], [-0.045, -0.044, 11.202]], "sites_fractional": [["O", 0.32, 0.6907, 0.9291], ["O", 0.5928, 0.7361, 0.8194], ["O", 0.8508, 0.4524, 0.0198], ["Al", 0.2559, 0.3756, 0.5285], ["Al", 0.5165, 0.7687, 0.69], ["Mg", 0.811, 0.2884, 0.9901], ["O", 0.0257, 0.0145, 0.1913], ["O", 0.5784, 0.8266, 0.3157], ["Al", 0.7018, 0.9053, 0.3546], ["O", 0.6683, 0.4382, 0.5837], ["Al", 0.0599, 0.8837, 0.6904], ["Mg", 0.6648, 0.1709, 0.3366], ["O", 0.6916, 0.174, 0.9964], ["Al", 0.1877, 0.3594, 0.9138], ["Mg", 0.9506, 0.7644, 0.4445], ["O", 0.2924, 0.9183, 0.0052], ["Mg", 0.1991, 0.2998, 0.2194], ["Mg", 0.0917, 0.535, 0.7326], ["O", 0.2113, 0.0492, 0.3895], ["Al", 0.7249, 0.7994, 0.5897], ["Mg", 0.9093, 0.0918, 0.6214], ["Mg", 0.4784, 0.755, 0.9488], ["O", 0.7519, 0.1408, 0.6581], ["Mg", 0.3887, 0.6206, 0.5025], ["O", 0.5454, 0.5046, 0.7876], ["O", 0.7979, 0.7301, 0.0057], ["Al", 0.3195, 0.124, 0.4753], ["O", 0.3798, 0.9502, 0.2306], ["O", 0.38, 0.8127, 0.7355], ["O", 0.1263, 0.4315, 0.5908], ["O", 0.7969, 0.83, 0.7261], ["O", 0.3536, 0.7819, 0.4706], ["O", 0.1999, 0.604, 0.3526], ["O", 0.5853, 0.8586, 0.5866], ["O", 0.7927, 0.8306, 0.4552], ["Mg", 0.6043, 0.0479, 0.604], ["O", 0.7735, 0.4555, 0.3286], ["Mg", 0.4436, 0.4558, 0.0751], ["Mg", 0.0183, 0.4572, 0.0548], ["Mg", 0.543, 0.9038, 0.156], ["Mg", 0.4713, 0.8893, 0.4382], ["O", 0.757, 0.6454, 0.624], ["Al", 0.865, 0.5681, 0.2917], ["Mg", 0.103, 0.142, 0.782], ["O", 0.2972, 0.4644, 0.9094], ["O", 0.0591, 0.4212, 0.8562], ["O", 0.1508, 0.8311, 0.8084], ["O", 0.8094, 0.1819, 0.2564], ["O", 0.0389, 0.2353, 0.2369], ["Al", 0.6268, 0.5596, 0.6708], ["O", 0.6467, 0.0297, 0.4208], ["Mg", 0.2229, 0.7651, 0.3726], ["Mg", 0.7591, 0.3072, 0.669], ["O", 0.0761, 0.8526, 0.3748], ["Mg", 0.3245, 0.9449, 0.6543], ["Mg", 0.5313, 0.6721, 0.244], ["O", 0.2982, 0.557, 0.1409], ["O", 0.1954, 0.7945, 0.1927], ["Mg", 0.5846, 0.3549, 0.8379], ["O", 0.3469, 0.0401, 0.7957], ["O", 0.5544, 0.183, 0.1979], ["Al", 0.1572, 0.9123, 0.9426], ["O", 0.9932, 0.7685, 0.6201], ["O", 0.9316, 0.1626, 0.0194], ["Al", 0.0032, 0.3432, 0.5933], ["O", 0.9581, 0.3609, 0.4457], ["O", 0.1468, 0.3463, 0.0618], ["O", 0.7545, 0.9137, 0.2018], ["Mg", 0.7049, 0.8509, 0.8847], ["Al", 0.0619, 0.1438, 0.1076], ["O", 0.1182, 0.0577, 0.9393], ["O", 0.223, 0.1383, 0.1355], ["Al", 0.3249, 0.8427, 0.1333], ["Mg", 0.9532, 0.1141, 0.3164], ["O", 0.4506, 0.76, 0.1239], ["Mg", 0.7173, 0.0962, 0.835], ["O", 0.0123, 0.2151, 0.6609], ["Mg", 0.7297, 0.5684, 0.0677], ["O", 0.5182, 0.6445, 0.6061], ["Mg", 0.8219, 0.4878, 0.5103], ["O", 0.5174, 0.2656, 0.7035], ["Al", 0.0547, 0.8691, 0.1882], ["Al", 0.2679, 0.7334, 0.7891], ["Al", 0.4801, 0.005, 0.8814], ["O", 0.2873, 0.2343, 0.5714], ["O", 0.5805, 0.5346, 0.1447], ["O", 0.9476, 0.622, 0.8102], ["O", 0.9944, 0.5053, 0.2288], ["Mg", 0.887, 0.4524, 0.8352], ["O", 0.4174, 0.0284, 0.538], ["O", 0.4505, 0.1154, 0.9831], ["O", 0.9685, 0.0445, 0.4681], ["Al", 0.3162, 0.5032, 0.2898], ["Mg", 0.2833, 0.1086, 0.9641], ["O", 0.3819, 0.3724, 0.2145], ["Al", 0.4605, 0.2663, 0.2826], ["Mg", 0.898, 0.3305, 0.2866], ["O", 0.0974, 0.6072, 0.0227], ["O", 0.9289, 0.6028, 0.431], ["Mg", 0.5202, 0.359, 0.5619], ["Mg", 0.7913, 0.0728, 0.0983], ["O", 0.2269, 0.3943, 0.3724], ["Mg", 0.377, 0.5091, 0.7516], ["O", 0.5194, 0.3376, 0.9922], ["O", 0.559, 0.3109, 0.3922], ["O", 0.2353, 0.2363, 0.8428], ["O", 0.5874, 0.0134, 0.775], ["O", 0.361, 0.1737, 0.3351], ["O", 0.761, 0.6584, 0.2241], ["O", 0.4512, 0.5579, 0.3499], ["O", 0.035, 0.8614, 0.0148], ["Al", 0.5513, 0.2052, 0.043], ["Al", 0.2896, 0.0665, 0.2522], ["Al", 0.8811, 0.7061, 0.7056], ["O", 0.2388, 0.6126, 0.7131], ["Mg", 0.0724, 0.4906, 0.4045], ["O", 0.9882, 0.0014, 0.7509], ["O", 0.7926, 0.9805, 0.9433], ["Mg", 0.9701, 0.7092, 0.9651], ["O", 0.7562, 0.3389, 0.8348], ["O", 0.374, 0.4541, 0.5762], ["O", 0.8928, 0.4257, 0.6599], ["O", 0.5471, 0.9039, 0.9791], ["O", 0.9602, 0.7553, 0.2027], ["Al", 0.8141, 0.7788, 0.154], ["Al", 0.1004, 0.9752, 0.4572], ["O", 0.1626, 0.9443, 0.5969], ["Mg", 0.3704, 0.1976, 0.7356], ["Al", 0.2469, 0.5817, 0.9973], ["Mg", 0.1111, 0.6354, 0.1977], ["Mg", 0.9499, 0.0088, 0.9256], ["Mg", 0.6029, 0.4587, 0.3078]]}, "run_times": ["r²SCAN and HSE06 on the channel's crystal in our DFT code (8 atoms): 9 s on 16 vCPUs (AMD EPYC).", "melt, quench and vibrations of the glass with PET-MAD, 6 runs (132 atoms): 1,480 to 3,333 s each on 4 vCPUs (AMD EPYC, Intel Xeon).", "r²SCAN relaxation of the glass in our DFT code, 6 runs (132 atoms): 103 to 296 s each on 16 vCPUs (AMD EPYC).", "levels of the glass in our DFT code, once with HSE06 and twice with dielectric-dependent PBE0, 6 runs (132 atoms): 271 to 443 s each on 16 vCPUs (AMD EPYC).", "melt and quench of the insulator on the channel with PET-MAD, 10 runs (249 atoms): 792 to 1,650 s each on 16 vCPUs (AMD EPYC, Intel Xeon).", "r²SCAN relaxation of the stack in our DFT code, 10 runs (249 atoms): 67 to 174 s each on 16 vCPUs (AMD EPYC, Intel Xeon)."]}